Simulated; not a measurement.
{"formula": "LiInSiO4", "space_group": "Pnma", "property": "Seebeck coefficient against doping and temperature", "of": {"carriers": "holes"}, "method": {"name": "Boltzmann equation at a constant relaxation time, on r²SCAN's bands with spin–orbit coupling", "program": "The DFT code and BoltzTraP2 26.3.1", "known_error": "In our only tests with gaps over 1 eV in r²SCAN, on three oxides and TiCoSb, whose gaps reach 2.2 eV, it fell short of all 14 measured coefficients, typically by a third. Our checks add no k-points between the lines that a note describes, so a value can occasionally be off by several times what they show, above all where many bands cross near an edge, as in a supercell."}, "notes": ["Each mass is that of one parabolic band with as many holes and the same conductivity or Seebeck coefficient.", "While one sign of carrier conducts, the coefficient depends on how the relaxation time changes with energy, and not on its length. The second set of values has scattering in proportion to the density of states, which in doped crystals missed measurements by more, nearly always falling short, and sometimes had the wrong sign.", "Doping only moves the Fermi level in the static crystal's bands, which is crude at 10²¹ per cm³. Phonon drag and polarons are left out, and whether the crystal can be so doped or so heated isn't calculated.", "The remaining notes are on the crystal's structure and ground state.", "The gap in r²SCAN is typically 20 to 30% too narrow, by our tests."], "caution": "Some of these results are doubtful; see the notes after them.", "structure": {"cell": {"a": 10.493, "b": 6.073, "c": 4.846}, "sites": [["Li", "4a", 0, 0, 0], ["In", "4c", 0.2246, 0.25, 0.4768], ["Si", "4c", 0.4119, 0.25, 0.922], ["O", "4c", 0.0543, 0.25, 0.7079], ["O", "4c", 0.4031, 0.25, 0.2531], ["O", "8d", 0.1626, 0.5414, 0.2703]], "relaxed_in": "r²SCAN", "starting_structure": "a measured one from the Crystallography Open Database"}, "values": {"net_doping_per_cm3": [1e+18, 1e+19, 1e+20, 1e+21], "seebeck_coefficient_microvolt_per_K": {"300 K": [742, 544, 346, 159], "600 K": [811, 613, 415, 218], "900 K": [847, 649, 451, 253]}, "seebeck_coefficient_with_scattering_by_density_of_states_microvolt_per_K": {"300 K": [700, 502, 305, 118], "600 K": [782, 583, 386, 193], "900 K": [823, 624, 426, 230]}, "seebeck_coefficient_by_axis_microvolt_per_K": {"a": {"300 K": [877, 678, 478, 260], "600 K": [883, 685, 486, 281], "900 K": [906, 708, 509, 308]}, "b": {"300 K": [738, 540, 342, 153], "600 K": [800, 601, 403, 205], "900 K": [830, 632, 433, 234]}, "c": {"300 K": [731, 533, 336, 155], "600 K": [836, 638, 440, 250], "900 K": [886, 688, 490, 294]}}, "conductivity_over_relaxation_time_1e18_per_ohm_m_s": {"300 K": [0.0075, 0.075, 0.74, 6.7], "600 K": [0.0055, 0.055, 0.55, 5.1], "900 K": [0.0043, 0.043, 0.42, 4.0]}, "conductivity_over_relaxation_time_by_axis_1e18_per_ohm_m_s": {"a": {"300 K": [0.00083, 0.0083, 0.086, 1.2], "600 K": [0.0014, 0.014, 0.14, 1.4], "900 K": [0.0014, 0.014, 0.14, 1.4]}, "b": {"300 K": [0.019, 0.19, 1.8, 17], "600 K": [0.013, 0.13, 1.3, 12], "900 K": [0.0094, 0.093, 0.93, 8.7]}, "c": {"300 K": [0.0029, 0.029, 0.28, 2.4], "600 K": [0.0022, 0.022, 0.22, 2.1], "900 K": [0.002, 0.02, 0.2, 2.0]}}, "fermi_level_below_the_valence_band_top_eV": {"300 K": [-0.17, -0.11, -0.05, 0.03], "600 K": [-0.39, -0.27, -0.15, -0.02], "900 K": [-0.63, -0.45, -0.27, -0.08]}, "conductivity_mass_in_electron_masses": {"300 K": [3.8, 3.8, 3.8, 4.2], "600 K": [5.1, 5.1, 5.2, 5.5], "900 K": [6.6, 6.6, 6.6, 7.0]}, "seebeck_mass_in_electron_masses": {"300 K": [6.9, 6.9, 6.8, 6.7], "600 K": [5.9, 5.9, 5.8, 5.6], "900 K": [5.2, 5.2, 5.2, 5.0]}, "highest_power_factor_over_relaxation_time_1e10_W_per_m_K2_s": {"300 K": 17, "600 K": 24, "900 K": 26}, "doping_at_that_power_factor_per_cm3": {"300 K": 9e+20, "600 K": 1e+21, "900 K": 1e+21}, "seebeck_coefficient_at_that_power_factor_microvolt_per_K": {"300 K": 165, "600 K": 218, "900 K": 253}, "gap_of_these_bands_eV": 4.0}, "ground_state": {"method": "r²SCAN", "program": "dft", "energy_above_hull_meV_per_atom": 0, "magnetic_order": "none"}, "notes_on_the_results": {"notes": ["The bands have a gap of 4.00 eV, against a gap of 4.00 eV without spin–orbit coupling.", "Within 0.3 eV of their top, the valence bands have maxima at the zone-boundary point k = (0.5, 0, 0) (one valley, shared by 2 bands), at the zone-boundary point k = (0, 0.5, 0.5) (one valley, shared by 2 bands, 0.05 eV lower), at a point near k = (0, 0.23, 0.48) (2 valleys, shared by 2 bands, 0.18 eV lower), at the zone-boundary point k = (0.5, 0.5, 0.5) (one valley, 0.24 eV lower) and further off at other points. Here k is in the reciprocal axes of the conventional cell. Valleys with a barrier of under 15 meV between them count as one. Where two bands cross, the interpolation can make the crossing look like a valley.", "The sums count the calculated bands' states within 1.2 eV of the band edges, with BoltzTraP2's limit on the Fermi function's argument (fd._FD_XMAX) set to 60. For the second set, our script finds the mean squared velocity at each energy in bins of 0.005 meV, on up to eight randomly shifted k-meshes.", "BoltzTraP2 interpolated the bands from 282 k-points that symmetry leaves distinct, and misses further points near the edges by about 1 meV. The crystal's lattice planes lie up to 10.5 Å apart, so each k-point near a band edge was put on a line of 12 across the zone, at right angles to those planes. As a check, the sums were repeated with lines of half as many, and with a Fourier series that is smoother from one line to the next, each time with other random shifts. That changes the given tables of Seebeck coefficients and conductivities by 5% or less, with a coefficient's size taken as at least 86 μV/K and at most 500.", "The values without an axis are for grains of all orientations side by side. It can conduct under 5% as well along a as it does at best, so the coefficient there is of little use.", "The highest power factor is sought among the dopings of 10¹⁷ to 10²¹ per cm³ that give the coefficient the carriers' own sign, and leave the Fermi level within 0.5 eV of the gap. At 600 and 900 K it is still rising at one of those limits."]}, "run_times": {"this_property": ["r²SCAN+SOC single point with band energies, 3 runs (28 atoms, 36 k-points): from 34 s (bands at 30 k-points) to 61 s (bands at 77 k-points) on 16 vCPUs (Intel Xeon), summing to 2.4 min.", "r²SCAN+SOC single point with band energies (28 atoms, 36 k-points, bands at 178 k-points): 91 s on 16 vCPUs (Intel Xeon).", "BoltzTraP2, band interpolation and Boltzmann transport, 3 runs (28 atoms, 18 bands): from 19 s (282 irreducible k-points) to 22 s (187 irreducible k-points) on 4 vCPUs (Intel Xeon), summing to 63 s.", "BoltzTraP2, band interpolation and search for valleys (28 atoms, 18 bands, 110 irreducible k-points): 2 s on 4 vCPUs (AMD EPYC).", "Together these used 67 vCPU-minutes."]}}